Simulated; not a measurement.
{"formula": "Ti3WC4", "space_group": "I4/mmm", "property": "relaxed structure and formation energy", "method": {"name": "r²SCAN", "program": "dft", "known_error": "On alloys and other crystals with few anions or none in our tests, it missed measured formation enthalpies by 0.05 eV per atom and volumes by 1.5% on average. Its competing phases and elements may have used any of our builds. Put on one zero, their energies agreed within 0.13 meV per atom in nine of ten, but about one magnetic run in fifty ended in another state."}, "notes": ["A learned potential took the relaxation's first steps, and DFT finished it. No distortion of lower symmetry was looked for, except any that an order of spins or orbitals brings, so the crystal may be unstable against one.", "The values with spin–orbit coupling rest on a further run, with no atom moved. All the others leave it out.", "The hull is built from a list of measured and predicted phases of these elements, in the same method. Most of those were relaxed by a learned potential and then loosely by DFT, which in a few left the potential's cell as it was.", "In our tests the cohesive energies of 22 transition metals missed by 0.4 eV per atom on average, and a compound carries its elements' errors in proportion.", "The states at the Fermi level are averaged over about 0.1 eV.", "A label such as Ti1 counts that element's sites, in the structure's order.", "The formation energy is relative to ω-Ti (lower in r²SCAN than its usual form), bcc W and graphite."], "structure": {"cell": {"a": 4.32, "c": 8.66}, "sites": [["Ti", "2a", 0, 0, 0], ["Ti", "4d", 0, 0.5, 0.25], ["W", "2b", 0, 0, 0.5], ["C", "4c", 0, 0.5, 0], ["C", "4e", 0, 0, 0.2488]], "relaxed_in": "r²SCAN", "before_relaxation": {"source": "a calculated one from the Alexandria database", "space_group": "I4/mmm", "cell": {"a": 4.342, "c": 8.664}, "sites": [["Ti", "2a", 0, 0, 0], ["Ti", "4d", 0, 0.5, 0.25], ["W", "2b", 0, 0, 0.5], ["C", "4c", 0, 0.5, 0], ["C", "4e", 0, 0, 0.2489]]}}, "values": {"formation_energy_eV_per_atom": -0.791, "energy_above_hull_meV_per_atom": 15, "cohesive_energy_eV_per_atom": 7.35, "band_gap_eV": 0.0, "states_at_fermi_level_per_eV_per_atom": 0.27, "unenhanced_sommerfeld_coefficient_mJ_per_K2_per_mol_of_atoms": 0.64, "density_g_per_cm3": 7.71, "volume_Å3_per_atom": 10.1, "magnetic_order": "none", "formation_energy_with_spin_orbit_eV_per_atom": -0.784, "band_gap_with_spin_orbit_eV": 0.0, "states_at_fermi_level_with_spin_orbit_per_eV_per_atom": 0.27, "dimensions_of_bonding": 3, "is_polar": false, "nearest_neighbours_Å": {"Ti–C": 2.15, "W–C": 2.16}, "neighbours": {"Ti1": "6 C (2 at 2.15 and 4 at 2.16 Å), 4 W at 3.05 Å and 8 Ti at 3.06 Å [TiC₆ octahedron]", "Ti2": "6 C at 2.16 Å, 8 Ti (4 at 3.05 and 4 at 3.06 Å) and 4 W at 3.06 Å [TiC₆ octahedron]", "W": "6 C (4 at 2.16 and 2 at 2.18 Å) and 12 Ti (4 at 3.05 and 8 at 3.06 Å) [WC₆ octahedron]", "C1": "4 Ti at 2.16 Å and 2 W at 2.16 Å", "C2": "5 Ti (1 at 2.15 and 4 at 2.16 Å) and 1 W at 2.18 Å"}, "lowest_mixture_of_other_formulas": [{"formula": "Ti5WC6", "space_group": "C2/m", "share_of_atoms": 0.5, "formation_energy_eV_per_atom": -0.87, "structure_is_from": "Alexandria"}, {"formula": "Ti2WC3", "space_group": "P6_3/mmc", "share_of_atoms": 0.5, "formation_energy_eV_per_atom": -0.743, "structure_is_from": "our own calculations"}], "energy_above_that_mixture_meV_per_atom": 15}, "notes_on_the_results": {"notes": ["Through its 6 C, Ti1 shares edges with 8 Ti and 4 W, and corners with 4 Ti (Ti–C–Ti 180°) and 2 W. Through its 6 C, Ti2 shares edges with 8 Ti and 4 W, and corners with 6 Ti (Ti–C–Ti 179 to 180°). Through its 6 C, W shares edges with 12 Ti, and corners with 2 Ti and 4 W (W–C–W 180°).", "Another structure of this formula, one from the Materials Project in space group R-3m, lies 42 meV per atom above the crystal.", "The relaxed crystal is itself among the listed phases, one from Alexandria.", "No lower state came from starting with parallel or opposed spins."]}, "run_times": {"relaxation_and_ground_state": ["The learned potential PET-MAD, first guess at the structure, which DFT may not use (8 atoms): 10 s on 4 vCPUs (AMD EPYC).", "r²SCAN single point, 10 runs: from 6 s (8 atoms, 432 k-points, light settings) to 17 s (16 atoms, 196 k-points, spin-polarised, light settings) on 4 vCPUs (AMD EPYC), summing to 85 s.", "r²SCAN single point, 2 runs (16 atoms, spin-polarised, light settings): 7 s (216 k-points) and 9 s (256 k-points) on 16 vCPUs (AMD EPYC).", "r²SCAN relaxation (8 atoms, 432 k-points, 4 steps): 10 s on 4 vCPUs (AMD EPYC).", "r²SCAN single point with band energies (8 atoms, 600 k-points, bands at 307 k-points): 10 s on 16 vCPUs (AMD EPYC).", "r²SCAN single point with density of states (8 atoms, 245 k-points, 1,960-point k-mesh for the density of states): 13 s on 4 vCPUs (AMD EPYC).", "r²SCAN+SOC single point with density of states (8 atoms, 245 k-points, 1,960-point k-mesh for the density of states): 12 s on 16 vCPUs (AMD EPYC).", "Together these used 18 vCPU-minutes."]}}